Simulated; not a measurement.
{"subject": "Diffusion of W in place of Ti, with one Ti vacancy, along the Σ5 (210)[001] symmetric tilt boundary of TiN (rock salt)", "series": ["Vacancies, alone or with a guest, diffusing along the Σ5 (210)[001] symmetric tilt boundary of TiN (rock salt), in which the moving element changes", "Diffusion of W in place of Ti, with one Ti vacancy, along grain boundaries of TiN (rock salt), in which the boundary changes"], "method": "Plane-wave PAW r²SCAN, at a cutoff of 510 eV, with no spin–orbit coupling, zero-point energy, tunnelling or entropy. The periodic cell has 208 sites and one defect, 8.5 Å from its images. Its size is fixed, as are the atoms at its second boundary, 13.3 Å away. The perfect crystal's cell has 128 sites, and meshes that are about as dense. A learned potential proposed the defect's forms and the hops between them, some of several atoms at once, within about 4.5 Å of the boundary. An optimiser of ours then relaxed on r²SCAN's forces the forms that might be lowest, and the forms and saddles of the lowest routes, aiming at 0.03 eV/Å, on 5 k-points and with a Gaussian smearing of 0.25 eV. Those runs had no spin. It passed by those of the host's hops that the potential, corrected by the case's DFT results, put about 0.3 eV or more under their route's top. For some lesser hop it found only a path that stays under the route's top, and no saddle. Hops in which atoms pass from site to site in a ring round the cell were left out. Each relaxed hop was traced from end to end, in steps that move no atom by more than about 1 Å, so a short one may have no points but its ends and its top. No frequencies were calculated. Each energy is a single point on 28 k-points, with a search for lower electronic states, extrapolated from a smearing of 0.15 eV. There the program solves a few k-points and interpolates to the rest, and the search's trials take a coarser mesh. The other methods are such single points on r²SCAN's deciding structures, on 28 k-points, scaled to their own volume of TiN: PBEsol (480 eV, lengths × 0.9931) and RPBE (480 eV, lengths × 1.01). Lengths, charges and moments are r²SCAN's. A route is a chain of hops that carries W on without end, at least partly along the named direction, and its migration barrier is its highest point over that defect's lowest form. A guest and its vacancy or extra atom travel together, within about half the cell's width, so routes on which they part are left out. Of the host's atoms only Ti was sent from site to site, so forms and routes with antisites weren't sought, though any that turned up count. They could raise or lower the barrier. Each migration barrier counts from the lowest state in its own cell, so where the boundary binds the mover it can have a higher one than the crystal and still carry more.", "known_errors": "In random cases without a gap, a second search, twice as hard and on another potential, changed the easiest direction's value by 0.03 eV on average (2% of the mean value), and by over 0.1 eV in 4 of 32, and the other direction's by 0.02 eV on average (1% of the mean value), and by over 0.1 eV in 3 of 32. In tests, mostly of metals' grain boundaries, a new search in a cell of about twice the area changed the easiest direction's value by 0.15 eV on average (8% of the mean value), and by over 0.1 eV in 7 of 12, and the other direction's by 0.13 eV on average (6% of the mean value), and by over 0.1 eV in 3 of 11. One ordered boundary or interface at 0 K isn't a real one, which is more disordered and has many routes.", "lab_check": "Too few measurements could be compared to pass or fail our migration barriers in conducting compounds. The mean error of r²SCAN was 1.56 eV for 3 loosely measured activation energies of guests in films of TiN (205% of their size, with all of ours too high). Such measurements disagree widely, and a film may have open gaps between its grains.", "clean_boundary": {"method": "r²SCAN", "crystal": "rock salt", "sigma": 5, "disorientation_deg": 36.87, "energy_J_m2": 1.81, "excess_volume_A": 0.96, "work_of_separation_J_m2": 2.73, "roomiest_hole_radius_A": 2.38, "roomiest_hole_radius_in_the_bulk_A": 1.83, "repeat_in_coincidence_cells": 1, "found_by": "A search of 659 trials on interatomic potentials, ranked by the learned PET-MAD, varied the grains' slide, the boundary's number of atoms and its repeat, at the crystal's composition. r²SCAN relaxed the lowest candidates, and this is the lowest of those that ended soundly, or the simplest that ties with it."}, "doubts": ["Some of these results are doubtful; see the notes after them."], "in_the_perfect_crystal": [{"defect": "W in place of Ti, with one Ti vacancy", "searched": {"PET-MAD": {"starts": 20, "forms": 4, "paths": 11}, "r²SCAN": {"forms": 2, "paths": 1}}, "forms": [{"form": "A", "W": {"neighbours_A": {"N": [2.07, 2.07, 2.14, 2.14, 2.18, 2.18]}, "next_atom_beyond_those_A": 2.9, "Voronoi_volume_A3": 9.7, "from_the_nearest_Ti_site_A": 0.09, "Bader_charge_e": 1.89}, "emptiest_Ti_site_before_it_was_emptied": {"neighbours_A": {"N": [2.12, 2.12, 2.12, 2.12, 2.12, 2.12]}, "next_atom_beyond_those_A": 2.99, "Voronoi_volume_A3": 9.5}, "nearest_atom_to_that_site_now_A": 2.14, "W_to_that_A": 2.9, "over_the_lowest_form_eV": {"r²SCAN": 0.0}}, {"form": "B", "W": {"neighbours_A": {"N": [2.13, 2.14, 2.14, 2.14, 2.14, 2.15]}, "next_atom_beyond_those_A": 2.9, "Voronoi_volume_A3": 9.8, "from_the_nearest_Ti_site_A": 0.09, "Bader_charge_e": 1.75}, "emptiest_Ti_site_before_it_was_emptied": {"neighbours_A": {"N": [2.12, 2.12, 2.12, 2.12, 2.12, 2.12]}, "next_atom_beyond_those_A": 2.99, "Voronoi_volume_A3": 9.5}, "nearest_atom_to_that_site_now_A": 2.17, "W_to_that_A": 4.32, "over_the_lowest_form_eV": {"r²SCAN": 0.07}}], "main_hops": [{"hop": 1, "between_forms": ["A", "A"], "atoms_that_move_A": [["W", 2.81]], "W_at_the_top": {"neighbours_A": {"N": [1.89, 1.89, 2.09, 2.09]}, "next_atom_beyond_those_A": 2.49, "Voronoi_volume_A3": 10.7, "Bader_charge_e": 1.84}, "top_over_its_two_ends_eV": {"r²SCAN": [4.42, 4.42]}, "top_over_the_lowest_form_eV": {"r²SCAN": 4.42}}], "lowest_route_in_any_direction": {"hops_in_a_repeat": 4, "repeat_A": 3.0, "highest_hop": 1, "migration_barrier_eV": {"r²SCAN": 4.42, "PBEsol": 4.69, "RPBE": 4.12}}}], "at_the_boundary": [{"defect": "W in place of Ti, with one Ti vacancy", "searched": {"PET-MAD": {"starts": 96, "forms": 84, "paths": 316}, "r²SCAN": {"forms": 24, "paths": 18, "further_tops_looked_at": 1}}, "forms": [{"form": "A", "W": {"height_A": 1.03, "neighbours_A": {"N": [1.93, 2.01, 2.06, 2.11, 2.21]}, "next_atom_beyond_those_A": 2.88, "Voronoi_volume_A3": 11.3, "from_the_nearest_Ti_site_A": 0.07, "Bader_charge_e": 1.88}, "emptiest_Ti_site_before_it_was_emptied": {"height_A": 2.05, "neighbours_A": {"N": [1.96, 2.07, 2.09, 2.12, 2.12]}, "next_atom_beyond_those_A": 2.89, "Voronoi_volume_A3": 11.9}, "nearest_atom_to_that_site_now_A": 2.04, "W_to_that_A": 2.84, "over_the_lowest_form_eV": {"r²SCAN": 0.0}}, {"form": "B", "W": {"height_A": 0.98, "neighbours_A": {"N": [1.93, 2.01, 2.14, 2.14, 2.15]}, "next_atom_beyond_those_A": 2.9, "Voronoi_volume_A3": 11.4, "from_the_nearest_Ti_site_A": 0.05, "Bader_charge_e": 1.77}, "emptiest_Ti_site_before_it_was_emptied": {"height_A": 2.05, "neighbours_A": {"N": [1.96, 2.07, 2.09, 2.12, 2.12]}, "next_atom_beyond_those_A": 2.89, "Voronoi_volume_A3": 11.9}, "nearest_atom_to_that_site_now_A": 2.03, "W_to_that_A": 3.49, "over_the_lowest_form_eV": {"r²SCAN": 0.09}}, {"form": "C", "W": {"height_A": 0.93, "neighbours_A": {"N": [1.91, 2.0, 2.01, 2.17, 2.25]}, "next_atom_beyond_those_A": 2.81, "Voronoi_volume_A3": 11.5, "from_the_nearest_Ti_site_A": 0.15, "Bader_charge_e": 1.89}, "emptiest_Ti_site_before_it_was_emptied": {"height_A": 1.01, "neighbours_A": {"N": [1.94, 2.0, 2.1, 2.12, 2.12]}, "next_atom_beyond_those_A": 2.9, "Voronoi_volume_A3": 11.3}, "nearest_atom_to_that_site_now_A": 2.01, "W_to_that_A": 2.78, "over_the_lowest_form_eV": {"r²SCAN": 1.02}}, {"form": "D", "W": {"height_A": 2.12, "neighbours_A": {"N": [1.99, 2.05, 2.14, 2.14, 2.16]}, "next_atom_beyond_those_A": 2.81, "Voronoi_volume_A3": 12.5, "from_the_nearest_Ti_site_A": 0.09, "Bader_charge_e": 1.68}, "emptiest_Ti_site_before_it_was_emptied": {"height_A": 1.01, "neighbours_A": {"N": [1.94, 2.0, 2.1, 2.12, 2.12]}, "next_atom_beyond_those_A": 2.9, "Voronoi_volume_A3": 11.3}, "nearest_atom_to_that_site_now_A": 2.04, "W_to_that_A": 3.18, "over_the_lowest_form_eV": {"r²SCAN": 1.49}}, {"form": "E", "W": {"height_A": 0.23, "neighbours_A": {"N": [2.09, 2.1]}, "next_atom_beyond_those_A": 2.31, "Voronoi_volume_A3": 14.8, "from_the_nearest_Ti_site_A": 2.07, "Bader_charge_e": 0.98, "moment_muB": 0.31}, "emptiest_Ti_site_before_it_was_emptied": {"height_A": 2.05, "neighbours_A": {"N": [1.96, 2.07, 2.09, 2.12, 2.12]}, "next_atom_beyond_those_A": 2.89, "Voronoi_volume_A3": 11.9}, "nearest_atom_to_that_site_now_A": 2.03, "W_to_that_A": 2.42, "over_the_lowest_form_eV": {"r²SCAN": 2.84}}], "main_hops": [{"hop": 1, "between_forms": ["C", "C"], "atoms_that_move_A": [["W", 2.64]], "W_at_the_top": {"height_A": 0.19, "neighbours_A": {"N": [1.89, 1.92, 1.95]}, "next_atom_beyond_those_A": 2.44, "Voronoi_volume_A3": 13.0, "Bader_charge_e": 1.63}, "top_over_its_two_ends_eV": {"r²SCAN": [2.25, 2.25]}, "top_over_the_lowest_form_eV": {"r²SCAN": 3.26}}, {"hop": 2, "between_forms": ["C", "B"], "atoms_that_move_A": [["Ti", 2.72]], "Ti_at_the_top": {"height_A": 1.58, "neighbours_A": {"N": [1.85, 1.99]}, "next_atom_beyond_those_A": 2.25, "Voronoi_volume_A3": 13.8, "Bader_charge_e": 1.7, "moment_muB": 0.25}, "top_over_its_two_ends_eV": {"r²SCAN": [2.64, 3.57]}, "top_over_the_lowest_form_eV": {"r²SCAN": 3.66}}, {"hop": 3, "between_forms": ["D", "one that isn't listed"], "atoms_that_move_A": [["Ti", 1.62]], "Ti_at_the_top": {"height_A": 0.25, "neighbours_A": {"N": [1.86, 1.87, 2.02]}, "next_atom_beyond_those_A": 2.62, "Voronoi_volume_A3": 13.5, "Bader_charge_e": 1.76, "moment_muB": 0.33}, "top_over_the_lowest_form_eV": {"r²SCAN": 3.67}}, {"hop": 4, "between_forms": ["one that isn't listed", "one that isn't listed"], "atoms_that_move_A": [["Ti", 1.64]], "Ti_at_the_top": {"height_A": 0.25, "neighbours_A": {"N": [1.86, 1.87, 2.02]}, "next_atom_beyond_those_A": 2.62, "Voronoi_volume_A3": 13.5, "Bader_charge_e": 1.77, "moment_muB": 0.31}, "top_over_the_lowest_form_eV": {"r²SCAN": 3.67}}, {"hop": 5, "between_forms": ["D", "E"], "atoms_that_move_A": [["W", 2.44]], "W_at_the_top": {"height_A": 1.02, "neighbours_A": {"N": [1.95, 2.04, 2.13]}, "next_atom_beyond_those_A": 2.76, "Voronoi_volume_A3": 14.3, "Bader_charge_e": 1.44, "moment_muB": 0.95}, "top_over_its_two_ends_eV": {"r²SCAN": [2.21, 0.86]}, "top_over_the_lowest_form_eV": {"r²SCAN": 3.69}}], "lowest_route_along_[001]": {"hops_in_a_repeat": 14, "repeat_A": {"[001]": 4.23, "[1-20]": 0.0}, "highest_hop": 1, "migration_barrier_eV": {"r²SCAN": 3.26, "PBEsol": 3.45, "RPBE": 3.09}}, "lowest_route_along_[1-20]": {"hops_in_a_repeat": 17, "repeat_A": {"[001]": 2.12, "[1-20]": 4.73}, "highest_hop": 5, "migration_barrier_eV": {"r²SCAN": 3.69, "PBEsol": 3.83, "RPBE": 3.73}}}], "result": {"in the perfect crystal": {"migration_barrier_eV": {"r²SCAN": 4.42, "PBEsol": 4.69, "RPBE": 4.12}}, "along [001]": {"migration_barrier_eV": {"r²SCAN": 3.26, "PBEsol": 3.45, "RPBE": 3.09}}, "along [1-20]": {"migration_barrier_eV": {"r²SCAN": 3.69, "PBEsol": 3.83, "RPBE": 3.73}}, "segregation_energy_eV_negative_if_bound": {"r²SCAN": -0.69, "PBEsol": -0.71, "RPBE": -0.67}, "easiest_top_over_the_lowest_state_in_the_perfect_crystal_eV": {"r²SCAN": 2.57, "PBEsol": 2.74, "RPBE": 2.42}, "easiest_direction_less_the_perfect_crystal_eV": {"r²SCAN": -1.15, "PBEsol": -1.24, "RPBE": -1.03}, "agreement": "The methods agree on the sign. In r²SCAN, PBEsol and RPBE the migration barrier is lower along the boundary. They span 0.21 eV, or 17% of the largest.", "with_the_segregation_energy_counted": {"about": "That difference plus the segregation energy is the change in the activation energy of the flux that this defect carries, while it's dilute and in equilibrium with the perfect crystal. A strongly bound one soon fills its sites, and then gains less. Another defect may carry more.", "easiest_direction_less_the_perfect_crystal_eV": {"r²SCAN": -1.85, "PBEsol": -1.95, "RPBE": -1.7}, "agreement": "The methods agree on the sign. In r²SCAN, PBEsol and RPBE that flux has a lower activation energy along the boundary. They span 0.25 eV, or 13% of the largest."}, "log10_rates": {"about": "The common logarithm of (kT/h) exp(−E/kT), per second, with that migration barrier as E. The prefactor is assumed, and entropies and correlation are left out, so it may be off by a few powers of ten. It's for a defect that is already there.", "at_100_C": {"easiest direction": {"r²SCAN": -31.1, "PBEsol": -33.7, "RPBE": -28.8, "spread": 4.9}, "perfect crystal": {"r²SCAN": -46.8, "PBEsol": -50.5, "RPBE": -42.8, "spread": 7.7}}, "at_400_C": {"easiest direction": {"r²SCAN": -11.3, "PBEsol": -12.7, "RPBE": -10.0, "spread": 2.7}, "perfect crystal": {"r²SCAN": -19.9, "PBEsol": -22.0, "RPBE": -17.7, "spread": 4.3}}}}, "structures": {"of": "W in place of Ti, with one Ti vacancy, at the boundary, relaxed in r²SCAN", "cell_A": [[8.4644, 0.0, 0.0], [0.0, 9.4634, 0.0], [0.0, 0.0, 26.5286]], "boundary_at_z_A": 13.26, "symbols": "N N N N N N N N N N N N N N N N Ti Ti Ti Ti Ti Ti Ti Ti N N N N N N N N N N N N N N N N N N N N N N N N N N N N N N N N N N N N N N N N N N N N N N N N N N N N N N N N N N N N N N N N N N N N N N N N N N N N N N N N N N N N N N N N Ti Ti Ti Ti Ti Ti Ti Ti Ti Ti Ti Ti Ti Ti Ti Ti Ti Ti Ti Ti Ti Ti Ti Ti Ti Ti Ti Ti Ti Ti Ti Ti Ti Ti Ti Ti Ti Ti Ti Ti Ti Ti Ti Ti Ti Ti Ti Ti Ti Ti Ti Ti Ti Ti Ti Ti Ti Ti Ti Ti Ti Ti Ti Ti Ti Ti Ti Ti Ti Ti Ti Ti Ti Ti Ti Ti Ti Ti Ti Ti Ti Ti Ti Ti Ti Ti Ti Ti Ti Ti Ti Ti Ti Ti W", "lowest_form_A": [[0.0, 4.19, 0.98], [2.12, 2.37, 1.88], [0.0, 2.37, 24.65], [2.12, 4.19, 25.55], [4.23, 4.19, 0.98], [6.35, 2.37, 1.88], [4.23, 2.37, 24.65], [6.35, 4.19, 25.55], [2.12, 8.93, 0.98], [4.23, 7.1, 1.88], [2.12, 7.1, 24.65], [4.23, 8.93, 25.55], [6.35, 8.93, 0.98], [8.46, 7.1, 1.88], [6.35, 7.1, 24.65], [8.46, 8.93, 25.55], [2.12, 4.11, 1.01], [0.0, 4.11, 25.52], [6.35, 4.11, 1.01], [4.23, 4.11, 25.52], [4.23, 8.84, 1.01], [2.12, 8.84, 25.52], [8.46, 8.84, 1.01], [6.35, 8.84, 25.52], [-0.0, 0.47, 2.8], [-0.0, 3.33, 3.79], [2.11, 1.43, 4.73], [2.11, 4.26, 5.72], [-0.0, 2.37, 6.64], [2.11, 0.48, 7.55], [2.11, 3.31, 8.55], [-0.0, 1.38, 9.41], [-0.01, 4.32, 10.44], [2.14, 2.35, 11.35], [-0.0, 0.47, 12.32], [2.11, 0.51, 14.24], [-0.0, 2.37, 15.14], [2.12, 4.26, 16.06], [2.12, 1.41, 17.04], [0.0, 3.31, 17.99], [-0.0, 0.47, 18.98], [2.12, 2.37, 19.89], [0.0, 4.26, 20.81], [-0.0, 1.43, 21.8], [2.12, 3.33, 22.74], [2.12, 0.47, 23.72], [4.23, 0.47, 2.81], [4.23, 3.33, 3.79], [6.35, 1.43, 4.74], [6.35, 4.26, 5.73], [4.23, 2.37, 6.64], [6.34, 0.48, 7.56], [6.35, 3.31, 8.56], [4.22, 1.41, 9.48], [4.24, 4.25, 10.47], [6.27, 2.35, 11.35], [4.26, 0.54, 12.28], [6.35, 0.55, 14.25], [4.23, 2.35, 15.13], [6.35, 4.26, 16.06], [6.35, 1.41, 17.05], [4.23, 3.3, 17.99], [4.23, 0.47, 18.98], [6.35, 2.37, 19.89], [4.23, 4.26, 20.81], [4.23, 1.42, 21.8], [6.35, 3.33, 22.74], [6.35, 0.47, 23.72], [2.12, 5.2, 2.81], [2.12, 8.05, 3.78], [4.23, 6.16, 4.73], [4.23, 8.99, 5.72], [2.11, 7.1, 6.64], [4.23, 5.2, 7.56], [4.23, 8.05, 8.54], [2.11, 6.15, 9.48], [2.11, 9.01, 10.43], [4.23, 7.1, 11.38], [2.11, 5.28, 12.27], [4.23, 5.27, 14.24], [2.11, 7.09, 15.15], [4.23, 8.99, 16.06], [4.23, 6.14, 17.04], [2.12, 8.04, 17.99], [2.12, 5.2, 18.98], [4.23, 7.1, 19.89], [2.12, 8.99, 20.81], [2.12, 6.16, 21.8], [4.23, 8.06, 22.74], [4.23, 5.2, 23.72], [6.35, 5.2, 2.81], [6.35, 8.05, 3.78], [8.46, 6.15, 4.72], [8.46, 8.98, 5.69], [6.35, 7.1, 6.63], [8.46, 5.19, 7.56], [8.46, 8.06, 8.52], [6.35, 6.16, 9.48], [6.35, 9.01, 10.46], [8.46, 7.1, 11.36], [6.35, 5.28, 12.27], [8.46, 5.28, 14.23], [6.35, 7.09, 15.14], [8.46, 8.99, 16.07], [8.46, 6.14, 17.05], [6.35, 8.04, 17.99], [6.35, 5.2, 18.98], [8.46, 7.1, 19.9], [6.35, 8.99, 20.81], [6.35, 6.16, 21.8], [8.46, 8.06, 22.74], [8.46, 5.2, 23.72], [-0.0, 2.42, 2.04], [2.12, 0.56, 2.77], [2.11, 3.34, 3.82], [-0.0, 1.39, 4.73], [-0.0, 4.25, 5.68], [2.11, 2.38, 6.64], [0.0, 0.45, 7.54], [-0.01, 3.33, 8.62], [2.0, 1.41, 9.46], [2.09, 4.11, 10.52], [0.0, 0.63, 14.27], [2.11, 2.32, 15.3], [-0.0, 4.17, 16.02], [-0.0, 1.39, 17.08], [2.12, 3.34, 18.0], [2.12, 0.49, 18.92], [-0.0, 2.37, 19.89], [2.12, 4.25, 20.86], [2.12, 1.39, 21.78], [0.0, 3.34, 22.71], [0.0, 0.56, 23.76], [2.12, 2.42, 24.48], [4.23, 2.42, 2.05], [6.35, 0.56, 2.76], [6.35, 3.34, 3.82], [4.23, 1.39, 4.75], [4.23, 4.24, 5.68], [6.35, 2.37, 6.65], [4.23, 0.49, 7.59], [4.24, 3.34, 8.54], [6.44, 1.4, 9.46], [6.37, 4.11, 10.53], [4.21, 2.28, 11.22], [6.4, 0.66, 12.22], [4.23, 0.62, 14.26], [6.35, 2.31, 15.31], [4.23, 4.17, 16.02], [4.23, 1.39, 17.07], [6.35, 3.35, 18.0], [6.35, 0.49, 18.92], [4.23, 2.37, 19.89], [6.35, 4.25, 20.86], [6.35, 1.39, 21.78], [4.23, 3.34, 22.71], [4.23, 0.56, 23.75], [6.35, 2.42, 24.48], [2.12, 7.15, 2.04], [4.23, 5.3, 2.77], [4.23, 8.08, 3.82], [2.12, 6.12, 4.75], [2.12, 8.98, 5.66], [4.24, 7.1, 6.64], [2.1, 5.22, 7.61], [2.11, 8.08, 8.51], [4.22, 6.12, 9.45], [4.24, 8.9, 10.49], [2.11, 7.06, 11.23], [4.23, 5.36, 12.24], [2.1, 5.36, 14.27], [4.23, 7.04, 15.3], [2.12, 8.9, 16.04], [2.12, 6.12, 17.08], [4.24, 8.07, 18.01], [4.23, 5.22, 18.92], [2.12, 7.1, 19.89], [4.23, 8.98, 20.86], [4.23, 6.12, 21.78], [2.12, 8.07, 22.71], [2.12, 5.3, 23.76], [4.23, 7.15, 24.48], [6.34, 7.15, 2.04], [8.46, 5.29, 2.77], [8.46, 8.08, 3.83], [6.34, 6.11, 4.74], [6.34, 8.99, 5.67], [8.46, 7.09, 6.63], [6.36, 5.22, 7.62], [6.35, 8.09, 8.52], [8.47, 6.18, 9.41], [8.47, 9.01, 10.53], [6.36, 7.05, 11.21], [8.46, 5.34, 12.2], [6.36, 5.36, 14.27], [8.47, 7.04, 15.3], [6.35, 8.9, 16.03], [6.35, 6.12, 17.08], [8.46, 8.07, 18.01], [8.46, 5.22, 18.92], [6.35, 7.1, 19.89], [8.46, 8.98, 20.86], [8.46, 6.12, 21.78], [6.35, 8.07, 22.71], [6.35, 5.3, 23.76], [8.46, 7.15, 24.48], [2.05, 0.64, 12.24]], "top_of_the_easiest_route_A": [[0.0, 4.19, 0.98], [2.12, 2.37, 1.88], [0.0, 2.37, 24.65], [2.12, 4.19, 25.55], [4.23, 4.19, 0.98], [6.35, 2.37, 1.88], [4.23, 2.37, 24.65], [6.35, 4.19, 25.55], [2.12, 8.93, 0.98], [4.23, 7.1, 1.88], [2.12, 7.1, 24.65], [4.23, 8.93, 25.55], [6.35, 8.93, 0.98], [8.46, 7.1, 1.88], [6.35, 7.1, 24.65], [8.46, 8.93, 25.55], [2.12, 4.11, 1.01], [0.0, 4.11, 25.52], [6.35, 4.11, 1.01], [4.23, 4.11, 25.52], [4.23, 8.84, 1.01], [2.12, 8.84, 25.52], [8.46, 8.84, 1.01], [6.35, 8.84, 25.52], [-0.01, 0.47, 2.81], [-0.01, 3.32, 3.79], [2.1, 1.42, 4.73], [2.1, 4.25, 5.72], [-0.03, 2.36, 6.62], [2.09, 0.46, 7.57], [2.08, 3.3, 8.55], [-0.04, 1.38, 9.42], [-0.05, 4.28, 10.43], [2.01, 2.36, 11.44], [-0.1, 0.53, 12.2], [2.2, 0.59, 14.29], [0.09, 2.37, 15.09], [2.16, 4.31, 16.11], [2.16, 1.41, 17.1], [0.04, 3.31, 17.98], [0.03, 0.48, 18.96], [2.14, 2.37, 19.91], [0.02, 4.26, 20.81], [0.01, 1.43, 21.8], [2.13, 3.33, 22.74], [2.12, 0.48, 23.72], [4.22, 0.47, 2.81], [4.22, 3.32, 3.79], [6.33, 1.42, 4.73], [6.33, 4.26, 5.72], [4.2, 2.36, 6.64], [6.31, 0.46, 7.55], [6.3, 3.3, 8.53], [4.17, 1.4, 9.51], [4.18, 4.24, 10.49], [6.28, 2.38, 11.34], [4.32, 0.55, 12.27], [6.25, 0.56, 14.25], [4.31, 2.4, 15.16], [6.4, 4.27, 16.05], [6.4, 1.42, 17.02], [4.28, 3.32, 18.01], [4.26, 0.48, 18.98], [6.38, 2.37, 19.89], [4.25, 4.27, 20.81], [4.25, 1.43, 21.8], [6.36, 3.33, 22.74], [6.36, 0.48, 23.72], [2.11, 5.2, 2.81], [2.1, 8.05, 3.78], [4.22, 6.15, 4.73], [4.21, 8.99, 5.72], [2.09, 7.08, 6.61], [4.2, 5.19, 7.55], [4.2, 8.04, 8.54], [2.08, 6.15, 9.47], [2.08, 8.94, 10.39], [4.2, 7.1, 11.38], [2.1, 5.3, 12.28], [4.24, 5.31, 14.25], [2.13, 7.11, 15.15], [4.26, 9.02, 16.06], [4.26, 6.17, 17.06], [2.14, 8.06, 18.0], [2.14, 5.22, 18.99], [4.26, 7.1, 19.9], [2.13, 9.0, 20.82], [2.13, 6.16, 21.81], [4.24, 8.06, 22.74], [4.24, 5.21, 23.72], [6.34, 5.2, 2.81], [6.34, 8.05, 3.78], [8.45, 6.15, 4.72], [8.44, 8.98, 5.71], [6.32, 7.09, 6.63], [8.44, 5.2, 7.54], [8.44, 8.03, 8.52], [6.31, 6.15, 9.48], [6.31, 9.0, 10.48], [8.44, 7.08, 11.37], [6.33, 5.29, 12.28], [8.47, 5.33, 14.26], [6.37, 7.12, 15.15], [8.49, 8.97, 16.13], [8.49, 6.16, 17.05], [6.38, 8.05, 17.99], [6.38, 5.21, 18.98], [8.48, 7.1, 19.92], [6.37, 9.0, 20.8], [6.36, 6.16, 21.8], [8.47, 8.06, 22.74], [8.47, 5.21, 23.72], [-0.0, 2.42, 2.04], [2.11, 0.57, 2.77], [2.1, 3.34, 3.82], [-0.02, 1.38, 4.74], [-0.02, 4.24, 5.67], [2.1, 2.35, 6.64], [-0.03, 0.48, 7.59], [-0.02, 3.33, 8.5], [2.06, 1.33, 9.52], [2.08, 4.2, 10.49], [-0.05, 2.39, 11.13], [2.31, 2.44, 15.42], [0.03, 4.24, 16.04], [0.04, 1.35, 17.02], [2.13, 3.35, 18.05], [2.15, 0.5, 18.93], [0.02, 2.37, 19.89], [2.13, 4.25, 20.86], [2.13, 1.39, 21.78], [0.01, 3.35, 22.71], [0.01, 0.57, 23.76], [2.12, 2.42, 24.48], [4.23, 2.42, 2.05], [6.34, 0.57, 2.77], [6.34, 3.34, 3.82], [4.22, 1.38, 4.75], [4.21, 4.24, 5.67], [6.31, 2.36, 6.64], [4.2, 0.48, 7.62], [4.18, 3.33, 8.55], [6.3, 1.37, 9.45], [6.29, 4.19, 10.48], [4.07, 2.28, 11.28], [6.36, 0.68, 12.29], [4.23, 0.68, 14.22], [6.39, 2.3, 15.25], [4.3, 4.24, 16.06], [4.3, 1.38, 17.09], [6.41, 3.35, 17.98], [6.37, 0.5, 18.91], [4.26, 2.37, 19.9], [6.37, 4.25, 20.86], [6.37, 1.39, 21.78], [4.24, 3.35, 22.71], [4.24, 0.57, 23.76], [6.35, 2.42, 24.48], [2.11, 7.15, 2.04], [4.22, 5.3, 2.77], [4.22, 8.07, 3.82], [2.1, 6.11, 4.75], [2.1, 8.97, 5.67], [4.21, 7.09, 6.62], [2.09, 5.22, 7.6], [2.09, 8.04, 8.47], [4.2, 6.12, 9.45], [4.16, 8.95, 10.54], [2.07, 7.09, 11.2], [4.2, 5.37, 12.26], [2.11, 5.35, 14.27], [4.24, 7.08, 15.31], [2.11, 8.97, 16.02], [2.15, 6.14, 17.09], [4.26, 8.08, 18.02], [4.26, 5.24, 18.93], [2.14, 7.1, 19.91], [4.25, 8.98, 20.86], [4.25, 6.12, 21.78], [2.13, 8.08, 22.72], [2.12, 5.3, 23.76], [4.24, 7.15, 24.48], [6.34, 7.15, 2.04], [8.46, 5.3, 2.77], [8.45, 8.07, 3.81], [6.33, 6.11, 4.74], [6.32, 8.97, 5.67], [8.44, 7.09, 6.61], [6.32, 5.22, 7.61], [6.31, 8.06, 8.51], [8.43, 6.11, 9.44], [8.46, 8.95, 10.5], [6.34, 7.06, 11.21], [8.46, 5.32, 12.26], [6.37, 5.38, 14.28], [8.5, 7.12, 15.33], [6.41, 8.97, 15.98], [6.37, 6.14, 17.08], [8.49, 8.06, 18.06], [8.49, 5.24, 18.93], [6.37, 7.11, 19.91], [8.48, 8.98, 20.86], [8.48, 6.12, 21.78], [6.36, 8.08, 22.72], [6.35, 5.3, 23.76], [8.47, 7.15, 24.48], [0.85, 1.62, 13.46]]}, "notes_on_the_results": {"doubts": ["For W in place of Ti, with one Ti vacancy, at the boundary: the final single point at its highest point along [1-20] is magnetic, which lowers it by 0.06 eV in r²SCAN, and it wasn't relaxed in that state."]}, "run_times": ["search for forms and paths on the learned potential PET-MAD (207 atoms): 2,274 s on 16 vCPUs (AMD EPYC).", "force constants on the learned potential PET-MAD, from which DFT's optimiser starts, 11 runs (207 atoms): 67 to 381 s each on 8 vCPUs (AMD EPYC, Intel Xeon).", "r²SCAN relaxations of forms, paths and saddles in the DFT code, 12 runs (207 atoms): 20 to 228 s each on one H100.", "search for forms and paths on the learned potential PET-MAD, 8 runs (127 to 207 atoms): 3 to 1,239 s each on 8 vCPUs (AMD EPYC, Intel Xeon).", "r²SCAN single point, with a search for lower electronic states, in the DFT code, 13 runs (127 to 207 atoms): 32 to 178 s each on one H100.", "PBEsol stresses of the perfect crystal, for its lattice, in the DFT code (2 atoms): 5 s on 16 vCPUs (AMD EPYC).", "PBEsol single point, with a search for lower electronic states, in the DFT code, 6 runs (127 to 207 atoms): 21 to 46 s each on one H100.", "RPBE stresses of the perfect crystal, for its lattice, in the DFT code (2 atoms): 5 s on 16 vCPUs (AMD EPYC).", "RPBE single point, with a search for lower electronic states, in the DFT code, 6 runs (127 to 207 atoms): 22 to 62 s each on one H100.", "r²SCAN single point, with a search for lower electronic states, in the DFT code, 2 runs (128 to 208 atoms): 316 to 851 s each on 16 vCPUs (AMD EPYC).", "PBEsol single point, with a search for lower electronic states, in the DFT code, 2 runs (128 to 208 atoms): 151 to 520 s each on 16 vCPUs (AMD EPYC).", "RPBE single point, with a search for lower electronic states, in the DFT code, 2 runs (128 to 208 atoms): 141 to 496 s each on 16 vCPUs (AMD EPYC).", "r²SCAN relaxations of forms, paths and saddles in the DFT code, 3 runs (127 atoms): 694 to 943 s each on 8 vCPUs (AMD EPYC 9755)."]}